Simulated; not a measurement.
{"formula": "Sr3PdSn3Bi2", "space_group": "P-62m", "property": "electric field gradients and quadrupole couplings", "method": {"name": "r²SCAN+rVV10", "program": "dft", "known_error": "In our tests on 74 crystals, 83 quadrupole couplings of various elements lay typically 10% from the measured ones, and within 25% four times in five, though small ones can be far off."}, "notes": ["The gradients are for atoms at rest. Vzz is the tensor's principal value of largest size. A coupling is the size of eQVzz/h, for the isotope's tabulated quadrupole moment Q (Stone, IAEA, INDC(NDS)-0833, 2021, and for Bi arXiv:2503.19488). The gradients are calculated with harder PAW data than usual, which can change the gradients at elements other than Bi by about a tenth.", "Spin–orbit coupling is left out, which can move the gradients at and beside Sn and Bi. In our tests it moved some heavy elements' by next to nothing, and Bi's in Bi₂Se₃ by over half."], "caution": "Some of these results are doubtful; see the notes after them.", "structure": {"cell": {"a": 8.22, "c": 4.571}, "sites": [["Sr", "3f", 0.3907, 0, 0], ["Pd", "1a", 0, 0, 0], ["Sn", "3g", 0.7805, 0, 0.5], ["Bi", "2d", "1/3", "2/3", 0.5]], "relaxed_in": "r²SCAN+rVV10", "starting_structure": "a calculated one from the Alexandria database"}, "values": {"sites": {"Sr": {"Vzz_1e21_V_per_m2": 0.3, "asymmetry": 0.78, "isotope": "87Sr", "quadrupole_coupling_size_MHz": 2.22, "highest_NQR_line_MHz": 0.351}, "Pd": {"Vzz_1e21_V_per_m2": null}, "Sn": {"Vzz_1e21_V_per_m2": -15.0, "asymmetry": 0.61}, "Bi": {"Vzz_1e21_V_per_m2": -74.6, "asymmetry": 0.0, "Vzz_axis": "along c", "isotope": "209Bi", "quadrupole_coupling_size_MHz": 761, "highest_NQR_line_MHz": 127}}}, "ground_state": {"method": "r²SCAN+rVV10", "program": "dft", "energy_above_hull_meV_per_atom": 63, "magnetic_order": "none"}, "notes_on_the_results": {"notes": ["In 10²¹ V/m², Vzz comes out as −0.49 (asymmetry 0.00) at Pd. That isn't given as a value, since it changes much with the k-points.", "By Löwdin's projections, Bi's p orbital along the axis of Vzz holds 1.40 electrons, and the two across it 1.07 each on average. These counts move charge from anions to cations, so they compare only between sites with like neighbours, and to about 0.03 electron. In our tests such counts followed large changes of a gradient, but not always those of about 10%.", "At Sr and Sn, a coarser mesh of k-points may change the gradient by up to a quarter, or by 0.04 × 10²¹ V/m² where it is small."]}, "run_times": {"this_property": ["r²SCAN+rVV10 single point with electric field gradients, 2 runs (9 atoms, 800 eV cutoff): 54 s (896 k-points) and 74 s (1,800 k-points) on 16 vCPUs (AMD EPYC).", "r²SCAN+rVV10 single point (9 atoms, 396 k-points): 47 s on 4 vCPUs (AMD EPYC).", "Together these used 37 vCPU-minutes."]}}